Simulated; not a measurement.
{"material": "CaZnGe", "space_group": "P6_3/mmc (194)", "method": "Plane-wave PAW DFT in our DFT code, on a perfect, fully ordered crystal, which may really be disordered, or stable only at another pressure or temperature. The main method, r²SCAN, relaxed it at 0 K within its space group, and searched its primitive cell for a lower electronic or magnetic state. Its Fermi surface is in r²SCAN, PBEsol, LAK (the meta-GGA of Lebeda, Aschebrock and Kümmel), HSE06 and r²SCAN with spin–orbit coupling, all from that structure and any moments, with no further search. Spin–orbit coupling is left out unless it's named. The interpolated bands were cut into sheets at a row of energies, for a thermal mean at 295 K, and Chambers's formula was summed over the electrons' semiclassical orbits on them, without magnetic breakdown. Except in any section on phonons, the scattering isn't calculated. Every state is assumed to have either the same mean free path λ or the same relaxation time, whose size then cancels from the weak-field Hall coefficient.", "definitions": "The Hall tensor R is that of E = (R B) × J, and is negative for electrons. Its mean is a third of its trace. The Hall density is 1/|eR|, from that mean, and counts the carriers only for a single round pocket. ρλ is the resistivity times an equal path, and its mean is that of the mean conductivity. The Hall mobility is the size of the mean R over the mean resistivity, so in an anisotropic metal it mixes directions. It's left out where the anisotropy is extreme, or puts it above the mobility for every choice of axes. The ballistic conductance is per area of the named plane. x lies along a, y in the plane of a and b, and z at right angles to both.", "tests": "Our tests, as shares of a Hall tensor's largest component (or of 0.5e-10 m³/C, if that is more), for assumed scattering: in the main method, finer meshes and sheets moved about 4,000 metals' tensors at 0 K by a median 0.3%, about one in 100 by over 10%, and the worst by 56%. Our own sum over the triangles stands in for the orbits where the usual sheets failed, where ρλ differs over tenfold between directions, or where the tensors at 0 and 295 K lie very far apart. In PBEsol, VASP with BoltzTraP2 repeated 131 cells of up to 8 atoms within a median 2.5% for equal paths and 5% for equal times, though a tenth were over about 20% off, and the worst 73%. The finer settings moved the mean transverse magnetoresistance at 100 T nm by a median 0.3% of itself and up to 20%, where it's over 0.001%. HSE06's k-mesh is twice as coarse as the others', and neither it nor the phonons' meshes were tested.", "lab_check": "Our Hall coefficients missed their lab check, which was fixed beforehand for equal paths. In 15 nonmagnetic compounds at room temperature, two of them silicides and none an aluminide, the main method's differed from the measured ones by a median 59%, with one sign wrong, and 5 of 14 elements' signs were wrong too. For equal times the compounds' differed by 57%, with no sign wrong. With the phonons' own scattering they differed by 39%, with no sign wrong, in the 14 that gave a value. Most of the measurements are of films or were read off figures, and three doubtful ones were left out. Other studies of three of our worst misses, which we looked for only afterwards, differ from those used by up to tenfold and lie nearer to ours, so these figures may overstate our errors up to twofold.", "series": ["Crystals in P6_3/mmc with 2 Ca, 2 Zn and 2 X in the primitive cell: Hall coefficients"], "doubts": ["Some of these results are doubtful; see the notes after them."], "with_the_phonons'_scattering": "Its phonons weren't calculated, so its stability is unchecked too.", "Hall_coefficient_at_295_K_for_assumed_scattering_1e-10_m3_C": {"r²SCAN": {"equal_mean_free_paths": {"field along a": -112.0, "field along c": 99.6, "mean": -41.2}, "equal_relaxation_times": {"field along a": 68.2, "field along c": 401.0, "mean": 179.0}}, "PBEsol": {"equal_mean_free_paths": {"field along a": -56.0, "field along c": 12.9, "mean": -33.0}, "equal_relaxation_times": {"field along a": 16.0, "field along c": 151.0, "mean": 60.8}}, "LAK": {"equal_mean_free_paths": {"field along a": -130.0, "field along c": 123.0, "mean": -45.8}, "equal_relaxation_times": {"field along a": 104.0, "field along c": 477.0, "mean": 228.0}}, "HSE06": {"equal_mean_free_paths": {"field along a": -240.0, "field along c": 363.0, "mean": -39.2}, "equal_relaxation_times": {"field along a": 196.0, "field along c": 1080.0, "mean": 493.0}}, "r²SCAN with spin–orbit coupling": {"equal_mean_free_paths": {"field along a": -113.0, "field along c": 94.5, "mean": -43.5}, "equal_relaxation_times": {"field along a": 65.3, "field along c": 362.0, "mean": 164.0}}}, "its_mean_for_equal_paths": {"sign": "All 5 methods with a value have it negative, though they share that assumption.", "range_across_methods_1e-10_m3_C": 12.8, "as_percent_of_their_mean_size": 32.0, "equal_times_give_the_opposite_sign_in": ["r²SCAN", "PBEsol", "LAK", "HSE06", "r²SCAN with spin–orbit coupling"]}, "by_band_in_r²SCAN_for_equal_paths": {"about": "The bands near the Fermi level, upwards in energy, but for those with next to no part. Two that a screw axis sticks together on a face of the zone count as one.", "bands": [{"percent_of_the_conductivity": 44.7, "part_of_the_mean_Hall_coefficient_1e-10_m3_C": 79.7}, {"percent_of_the_conductivity": 55.3, "part_of_the_mean_Hall_coefficient_1e-10_m3_C": -121.0}]}, "magnetoresistance": {"about": "The rise of the resistivity in a field, in % and to no finer than 0.001, for equal paths. It depends only on the field times the path. A mean is over fields and currents along x, y and z. These values have no lab check.", "transverse_mean": {"r²SCAN": {"100 T nm": 2.5, "1000 T nm": 150.0}, "PBEsol": {"100 T nm": 2.6, "1000 T nm": 120.0}, "LAK": {"100 T nm": 2.7, "1000 T nm": 160.0}, "HSE06": {"100 T nm": 3.9, "1000 T nm": 220.0}, "r²SCAN with spin–orbit coupling": {"100 T nm": 2.5, "1000 T nm": 150.0}}, "longitudinal_mean": {"r²SCAN": {"100 T nm": 0.24, "1000 T nm": 3.9}, "PBEsol": {"100 T nm": 0.44, "1000 T nm": 6.7}, "LAK": {"100 T nm": 0.21, "1000 T nm": 3.4}, "HSE06": {"100 T nm": 0.27, "1000 T nm": 3.5}, "r²SCAN with spin–orbit coupling": {"100 T nm": 0.24, "1000 T nm": 4.0}}, "in_r²SCAN_at_100_T_nm": {"field along x": {"current along x": 0.27, "current along y": 1.8, "current along z": 3.1}, "field along y": {"current along x": 1.8, "current along y": 0.28, "current along z": 3.1}, "field along z": {"current along x": 2.6, "current along y": 2.6, "current along z": 0.16}}}, "Fermi_surface": {"r²SCAN": {"rho_lambda_1e-16_ohm_m2": {"along a": 147.0, "along c": 141.0, "mean": 145.0}, "mean_speed_1e5_m_s": 4.33, "ballistic_conductance_1e15_S_m2": {"(0001)": 0.0504, "(10-10)": 0.0505, "(11-20)": 0.0507, "(10-11)": 0.0516}}, "PBEsol": {"rho_lambda_1e-16_ohm_m2": {"along a": 74.2, "along c": 74.0, "mean": 74.1}, "mean_speed_1e5_m_s": 4.56, "ballistic_conductance_1e15_S_m2": {"(0001)": 0.0954, "(10-10)": 0.099, "(11-20)": 0.1, "(10-11)": 0.101}}, "LAK": {"rho_lambda_1e-16_ohm_m2": {"along a": 173.0, "along c": 174.0, "mean": 173.0}, "mean_speed_1e5_m_s": 4.27, "ballistic_conductance_1e15_S_m2": {"(0001)": 0.0413, "(10-10)": 0.0428, "(11-20)": 0.043, "(10-11)": 0.0433}}, "HSE06": {"rho_lambda_1e-16_ohm_m2": {"along a": 316.0, "along c": 301.0, "mean": 311.0}, "mean_speed_1e5_m_s": 3.99, "ballistic_conductance_1e15_S_m2": {"(0001)": 0.0235, "(10-10)": 0.0235, "(11-20)": 0.0236, "(10-11)": 0.0241}}, "r²SCAN with spin–orbit coupling": {"rho_lambda_1e-16_ohm_m2": {"along a": 147.0, "along c": 141.0, "mean": 145.0}, "mean_speed_1e5_m_s": 4.18, "ballistic_conductance_1e15_S_m2": {"(0001)": 0.0506, "(10-10)": 0.0507, "(11-20)": 0.051, "(10-11)": 0.0516}}}, "at_0_K": {"Hall_coefficient_1e-10_m3_C": {"r²SCAN": {"equal_mean_free_paths": {"field along a": -139.0, "field along c": 81.2, "mean": -65.6}, "equal_relaxation_times": {"field along a": 69.8, "field along c": 444.0, "mean": 195.0}}, "PBEsol": {"equal_mean_free_paths": {"field along a": -62.7, "field along c": 4.55, "mean": -40.3}, "equal_relaxation_times": {"field along a": 13.7, "field along c": 162.0, "mean": 63.2}}, "LAK": {"equal_mean_free_paths": {"field along a": -175.0, "field along c": 92.9, "mean": -85.9}, "equal_relaxation_times": {"field along a": 110.0, "field along c": 542.0, "mean": 254.0}}, "HSE06": {"equal_mean_free_paths": {"field along a": -438.0, "field along c": 265.0, "mean": -204.0}, "equal_relaxation_times": {"field along a": 244.0, "field along c": 1420.0, "mean": 635.0}}, "r²SCAN with spin–orbit coupling": {"equal_mean_free_paths": {"field along a": -140.0, "field along c": 77.1, "mean": -67.7}, "equal_relaxation_times": {"field along a": 65.6, "field along c": 398.0, "mean": 177.0}}}, "largest_change_of_a_component_with_finer_meshes_and_sheets_in_r²SCAN": {"equal_mean_free_paths": {"1e-10_m3_C": 0.11, "percent_of_the_largest_component": 0.1}, "equal_relaxation_times": {"1e-10_m3_C": 0.42, "percent_of_the_largest_component": 0.1}}}, "copper_calculated_likewise": {"Hall_coefficient_at_295_K_1e-10_m3_C": {"with_the_phonons'_scattering": {"r²SCAN": -0.399, "PBEsol": -0.389, "RPBE": -0.477}, "equal_mean_free_paths": {"r²SCAN": -0.357, "PBEsol": -0.358, "LAK": -0.35, "HSE06": -0.375}, "equal_relaxation_times": {"r²SCAN": -0.452, "PBEsol": -0.453, "LAK": -0.444, "HSE06": -0.472}}, "transverse_magnetoresistance_at_100_T_nm_percent": {"r²SCAN": 0.027, "PBEsol": 0.027, "LAK": 0.027, "HSE06": 0.028}}, "structure_in_r²SCAN": {"conventional_cell": {"lengths_A": [4.2562, 4.2562, 8.2705], "angles_deg": [90.0, 90.0, 120.0]}, "primitive_vectors_A": [[4.2562, 0.0, 0.0], [-2.1281, 3.686, 0.0], [0.0, 0.0, 8.2705]], "fractional_sites": [["Ca", 0.0, 0.0, 0.0], ["Ca", 0.0, 0.0, 0.5], ["Zn", 0.3333, 0.6667, 0.25], ["Zn", 0.6667, 0.3333, 0.75], ["Ge", 0.3333, 0.6667, 0.75], ["Ge", 0.6667, 0.3333, 0.25]]}, "notes_on_the_results": {"doubts": ["In LAK and HSE06 its Fermi surface is small, so a slight shift of its bands or slight doping could change these values greatly.", "The mean Hall coefficient's sign depends on the scattering: r²SCAN's for equal paths is the opposite of that for equal times, and so may be wrong.", "In r²SCAN its bands' parts of the mean Hall coefficient for equal paths nearly cancel, so unequal scattering could change even its sign."]}, "run_times": ["r²SCAN relaxation of the crystal, with a search for lower electronic states, in our DFT code (6 atoms): 35 s on 32 vCPUs (AMD EPYC).", "r²SCAN Fermi sheets at 295 K, with their orbits in a magnetic field, in our DFT code (6 atoms): 65 s on 16 vCPUs (AMD EPYC).", "r²SCAN Fermi sheets at 0 K, with their orbits in a magnetic field, in our DFT code, 2 runs (6 atoms): 21 to 27 s each on 16 vCPUs (AMD EPYC, Intel Xeon).", "PBEsol Fermi sheets at 295 K, with their orbits in a magnetic field, in our DFT code (6 atoms): 58 s on 16 vCPUs (AMD EPYC).", "PBEsol Fermi sheets at 0 K, with their orbits in a magnetic field, in our DFT code (6 atoms): 14 s on 16 vCPUs (Intel Xeon).", "LAK Fermi sheets at 295 K, with their orbits in a magnetic field, in our DFT code (6 atoms): 54 s on 16 vCPUs (AMD EPYC).", "LAK Fermi sheets at 0 K, with their orbits in a magnetic field, in our DFT code (6 atoms): 12 s on 16 vCPUs (AMD EPYC).", "HSE06 Fermi sheets at 295 K, with their orbits in a magnetic field, in our DFT code (6 atoms): 58 s on 16 vCPUs (AMD EPYC).", "HSE06 Fermi sheets at 0 K, with their orbits in a magnetic field, in our DFT code (6 atoms): 49 s on 16 vCPUs (Intel Xeon).", "r²SCAN with spin–orbit coupling Fermi sheets at 295 K, with their orbits in a magnetic field, in our DFT code (6 atoms): 314 s on 16 vCPUs (Intel Xeon).", "r²SCAN with spin–orbit coupling Fermi sheets at 0 K, with their orbits in a magnetic field, in our DFT code (6 atoms): 78 s on 16 vCPUs (Intel Xeon)."]}